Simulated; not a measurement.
{"formula": "BaAgO2", "space_group": "P4/mmm", "property": "Bader charges", "method": {"name": "r²SCAN, with Bader's analysis of the density", "program": "our DFT code", "known_error": "In our tests on over 100 crystals, our DFT code's and VASP's mean charges of an element differed by 0.01 e in the median, and by about 0.3 e at most, in perchlorates, where our DFT code's match a calculation with all the electrons."}, "notes": ["A Bader charge is not an oxidation state: in a salt it's usually smaller, and in an alloy it also counts how the atoms share the space.", "Our own script averages the atoms' charges, and gives any maximum of the density on a bond between two like atoms of a non-metal or metalloid to those atoms.", "Electrons between the atoms, as in an electride, count as an atom's unless the density has a maximum there."], "caution": "The crystal's structure or ground state is in some doubt; see the notes after the results.", "values": {"mean_charges_e": {"Ag": 0.79, "Ba": 1.55, "O": -1.17}, "mean_basin_volumes_Å3": {"Ag": 17.9, "Ba": 22.6, "O": 13.3}}, "structure": {"cell": {"a": 4.272, "c": 3.67}, "sites": [["Ag", "1a", 0, 0, 0], ["Ba", "1d", 0.5, 0.5, 0.5], ["O", "2f", 0, 0.5, 0]], "relaxed_in": "r²SCAN", "starting_structure": "a calculated one from the Materials Project"}, "ground_state": {"method": "r²SCAN", "program": "our DFT code", "energy_above_hull_meV_per_atom": 0, "magnetic_order": "none"}, "notes_on_the_results": {"notes": ["The remaining notes are on the crystal's structure and ground state.", "Learned potentials relaxed some other structures of this formula and put them higher, and DFT didn't calculate them, so one may still be lower.", "By the formula's charges, there are holes on its Ag or its anions, which r²SCAN may spread too far. So the real crystal may have moments or a gap, as most other salts with such holes do in our calculations."]}, "run_times": {"this_property": ["Our DFT code, r²SCAN single point with Bader charges (4 atoms, 3,146 k-points): 10 s on 4 vCPUs (AMD EPYC)."]}}